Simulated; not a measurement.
{"formula": "K3NdSm2O6", "space_group": "C2/m", "property": "band gap", "method": {"name": "HSE06, without phonons or spin–orbit coupling", "program": "our DFT code", "known_error": "In our tests on crystals other than halides to which it gave 4 to 6 eV, HSE06 missed 14 measured band gaps by 0.4 eV on average, nearly always too narrow, and 28 edges of absorption by as much, either way."}, "notes": ["Real 4f levels can lie within the gap, and absorb light below it.", "Coordinates of k are in the reciprocal axes of the conventional cell.", "The remaining notes are on the crystal's structure and ground state.", "Nd and Sm are calculated as trivalent, with their 4f electrons held in the core, so those moments and levels are left out. Their PAW files are pslibrary's, regenerated with an added f projector that was set by agreement with VASP.", "Sm's empty 4f level may really lie below the conduction band, and narrow the gap."], "structure": {"cell": {"a": 6.201, "b": 10.741, "c": 6.565, "beta": 108.35}, "sites": [["K", "2a", 0, 0, 0], ["K", "4g", 0, 0.3326, 0], ["Nd", "2d", 0, 0.5, 0.5], ["Sm", "4h", 0, 0.1667, 0.5], ["O", "4i", 0.2263, 0, 0.6916], ["O", "8j", 0.2326, 0.3312, 0.6913]], "relaxed_in": "r²SCAN", "starting_structure": "a calculated one from the Alexandria database"}, "values": {"band_gap_eV": 5.23, "gap_type": "indirect", "valence_top_at": "Γ", "conduction_bottom_at": "zone-boundary point k = (0, 1, 0)", "least_direct_gap_eV": 5.32, "least_direct_gap_at": "zone-boundary point k = (0.5, 0.5, −0.5)"}, "ground_state": {"method": "r²SCAN", "program": "our DFT code", "energy_above_hull_meV_per_atom": 1, "band_gap_eV": 4.2, "magnetic_order_without_4f_moments": "none"}, "run_times": {"this_property": ["Our DFT code, HSE06 single point with band energies (12 atoms, 3×3×3 k-mesh, bands at 7 k-points): 96 s on 16 vCPUs (Intel Xeon)."]}}